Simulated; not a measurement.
{"formula": "PdSe2", "space_group": "P-3m1", "property": "orbital make-up of the electronic states", "method": {"name": "r²SCAN+rVV10, with Löwdin's projections of the states", "program": "our DFT code", "known_error": "In our tests on 61 crystals, our DFT code and VASP agreed within 0.05 eV on a centre and 1 point on a share nine times in ten, but another choice of orbitals often changes a share by 10 to 60% of itself, and typically moves a centre by 0.1 eV, or by 0.3 for an early metal's d and 0.7 for a metal's p."}, "notes": ["Our DFT code projects the states on free atoms' orbitals, made orthogonal by Löwdin's method, and our own script averages over energy, so counts and shares are approximate.", "A shell's centre is the mean energy of the middle 80% of its filled states, over all its element's atoms, and its marks are the means around their 10% and 90% points. Its count includes its share of the bonds, so a formally empty shell has one too.", "Energies are from the Fermi level, and states are counted down to −12 eV, or −17 for Se 4p. A shell may have gaps between its marks, so its centre is a mean and needn't be a level. Weight in a distant band can pull a mark far out, and the centre too.", "Densities of states are of both spins, and are converged to about 5%, except beside narrow peaks and in dips. Those at the Fermi level are averaged over about 0.1 eV, so beside a steep edge they take in its tail.", "The rest of the states lies in shells that aren't named, such as most elements' outer s, or in no orbital, as between the atoms. Most metals' empty p shells aren't projected on, so their neighbours' counts and shares take in part of that weight.", "These states are calculated without spin–orbit coupling, which would split Se 4p."], "values": {"filled_shells": {"Pd 4d": {"electrons_per_atom": 8.7, "centre_eV": -4.01, "lower_mark_eV": -5.8, "upper_mark_eV": -2.2}, "Se 4p": {"electrons_per_atom": 4.3, "centre_eV": -3.59, "lower_mark_eV": -6.1, "upper_mark_eV": -1.1}}, "states_at_the_fermi_level_per_eV_per_atom": 0.39, "mean_states_per_eV_per_atom_in_ranges_from_the_fermi_level": {"−1.5 to 0 eV": 0.42, "−0.3 to 0 eV": 0.29, "0 to 0.3 eV": 0.43, "0 to 1.5 eV": 0.58}, "shares_at_the_fermi_level_percent": {"Se 4p": 66, "Pd 4d": 27, "the rest": 7}, "states_at_the_fermi_level_per_eV_per_atom_of_its_element": {"Pd 4d": 0.31, "Se 4p": 0.39}}, "structure": {"cell": {"a": 3.75, "c": 4.896}, "sites": [["Pd", "1a", 0, 0, 0], ["Se", "2d", "1/3", "2/3", 0.2646]], "relaxed_in": "r²SCAN+rVV10", "starting_structure": "a calculated one from the Alexandria database"}, "ground_state": {"method": "r²SCAN+rVV10", "program": "our DFT code", "energy_above_hull_meV_per_atom": 0, "magnetic_order": "none"}, "notes_on_the_results": {"notes": ["Within 1.5 eV of the Fermi level the density of states, per eV and atom and averaged over about 0.1 eV, is highest (0.84) at the upper end of that range. Within 1.5 eV of the Fermi level it is lowest (0.21) at −0.40 eV."]}, "run_times": {"this_property": ["Our DFT code, r²SCAN+rVV10 single point with density of states (3 atoms, 847 k-points, 5,600-point k-mesh for the density of states): 18 s on 4 vCPUs (AMD EPYC)."]}}